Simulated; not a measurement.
{"formula": "WB2", "space_group": "P6_3/mmc", "property": "phonon-limited electrical resistivity", "method": {"name": "Harmonic phonons and their coupling to the electrons by linear response in r²SCAN, without spin–orbit coupling, and then the Boltzmann equation, whose result our own script scales to the converged plasma energy", "program": "dft", "known_error": "In our tests it gave 0.35 to 1.6 times the measured resistivities of 37 compounds, and typically 0.85 times."}, "notes": ["The mesh of phonons stands for a supercell 12 Å wide. The electrons' smearing of 0.4 eV, with which the phonons were calculated, can hide a weak charge-density wave. For the sums over the Fermi surface, the phonons and their coupling were interpolated onto a much denser mesh.", "The resistivity that is given without an axis is the inverse of the conductivity's mean over directions, the mean free path is a mean too, and the plasma energy a root mean square.", "Spin–orbit coupling is left out, which may matter with W.", "In our tests on 20 superconductors, λ in r²SCAN was typically 1.5 times the value inferred from experiment.", "The remaining notes are on the crystal's structure and ground state.", "A real form can lie above another if it is made at high pressure or temperature. DFT can also misrank two forms, as r²SCAN puts rutile above anatase, and hcp Co above bcc."], "caution": "Some of these results are doubtful; see the notes after them.", "values": {"resistivity_300K_microohm_cm": 11, "resistivity_by_axis_300K_microohm_cm": {"a": 15, "c": 7.7}, "resistivity_rise_300K_percent_per_K": 0.43, "resistivity_77K_microohm_cm": 1.3, "resistivity_of_8nm_wire_along_best_of_three_axes_300K_microohm_cm": 15, "current_weighted_mean_free_path_300K_nm": 11, "drude_lifetime_300K_fs": 13, "electronic_thermal_conductivity_by_wiedemann_franz_300K_W_per_m_K": 64, "plasma_energy_eV": 5.7, "plasma_energy_by_axis_eV": {"a": 5.2, "c": 6.7}, "root_mean_square_fermi_speed_1e6_m_per_s": 0.71, "states_of_both_spins_at_fermi_level_per_eV_per_atom": 0.23, "electron_phonon_coupling_lambda": 0.36, "transport_electron_phonon_coupling": 0.39, "phonon_energy_below_which_half_of_the_transport_coupling_lies_meV": 21, "phonon_energy_below_which_half_of_the_resistivity_at_77K_lies_meV": 19}, "measured": ["Measured: resistivity 23.49 μΩ cm (polycrystal, 295 K, four-point probe)."], "structure": {"cell": {"a": 3.01, "c": 13.971}, "sites": [["W", "4f", "1/3", "2/3", 0.6354], ["B", "2b", 0, 0, 0.25], ["B", "2c", "1/3", "2/3", 0.25], ["B", "4f", "1/3", "2/3", 0.0232]], "relaxed_in": "r²SCAN", "starting_structure": "a measured one from the Crystallography Open Database"}, "ground_state": {"method": "r²SCAN", "program": "dft", "energy_above_hull_meV_per_atom": 34, "magnetic_order": "none"}, "notes_on_the_results": {"notes": ["The density of states is averaged over much less than 0.1 eV, and a mean over that range differs from it.", "In μΩ cm, the resistivity is 1207 times the transport coupling, λ_tr, over the square of the plasma energy in eV, times 0.82 for how fully 300 K excites the phonons, and times 0.95 for the rest: the current favours the states that scatter least, and the bands change within kT of the Fermi level. The rise with temperature and the value at 77 K are by Ziman's formula, which at 77 K lay 10 to 80% above the full Boltzmann equation in our tests.", "The wire is a square one along c, the best of three directions at right angles, whose walls scatter every electron diffusely. Wires in other directions may differ: in our two tests on cubic metals, they gave up to 7% more in NiAl, and about twice as much in ReO₃.", "The mean free path isn't scaled to the converged plasma energy, and its convergence with the mesh for the Fermi surface wasn't checked. With an eighth of the points on the mesh for the Fermi surface, the resistivity comes out 2% higher, and changes by up to 3% along single directions, and the wire's differs by 4%. The full mesh's density of states is within 3% of the converged one. The phonons' own mesh wasn't refined. At q = (0, 0, 0.5) and q = (0.5, 0, 0.5) in the reciprocal axes of the cell that is given, where a distortion would double the primitive cell, the phonons are merely interpolated, so an instability there could be missed.", "The remaining notes are on the crystal's structure and ground state.", "The crystal lies 34 meV per atom above another structure of this formula, one from our own calculations in space group P6_3/mmc too but with its atoms arranged differently."]}, "run_times": {"this_property": ["r²SCAN single point, 2 runs (12 atoms): 6 s (128 k-points) and 11 s (1,024 k-points) on 4 vCPUs (AMD EPYC).", "r²SCAN relaxation (12 atoms, 432 k-points, 5 steps): 7 s on 16 vCPUs (AMD EPYC).", "r²SCAN DFPT electron–phonon coupling with its ground state, Boltzmann resistivity and Eliashberg equations (12 atoms, 432 k-points, 16-point q-mesh, 8,192-point fine k- and q-mesh): 52 min on 60 vCPUs (Intel Xeon).", "Together these used 52 vCPU-hours."]}}